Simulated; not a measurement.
{"subject": "Diffusion of one Mn adatom at a B step (with a triangular microfacet) of Os(0001)", "series": ["Adatoms at a B step (with a triangular microfacet) of Os(0001), in which the adatom changes", "Mn adatoms at a B step (with a triangular microfacet) of metals' close-packed faces, in which the substrate's metal changes"], "substrate": "The cell has Os₁₀₈ and one adatom, in 8.19 × 19.40 Å at 90°, and is 24.8 Å high. It was cut from the hcp crystal (a = 2.731 Å in r²SCAN+rVV10, and r²SCAN+rVV10's c/a of 1.578), with close-packed rows along x, and its lowest 54 atoms are held. The slab is the vicinal (1 0 -1 8) face, whose straight steps have no kinks and lie only four or five rows apart. The clean slab was relaxed in each semilocal method, also from one random shake, which found nothing lower by over 0.02 eV. No other reconstruction was tried, whatever the real face does.", "method": {"r²SCAN+rVV10": "Plane-wave PAW in the DFT code, with a cutoff of 570 eV (the middle of a smooth one), 4 × 2 k-points shifted off Γ, Gaussian smearing of 0.15 eV extrapolated to zero, and a dipole correction. Spin is collinear, with a free moment. Each site and saddle is converged to 0.03 eV/Å on DFT's own forces, and each saddle's DFT curvature along its path is negative or nearly zero, unless a doubt says otherwise. Forces had an SCF tolerance of 1e-6 eV an atom, which is looser than the default. Each energy had the default, and the program's search for lower electronic states.", "PBEsol": "Converged in the same way at its own lattice constant (-0.1%), with a cutoff of 420 eV. Its points began at r²SCAN+rVV10's, and it had no search of its own for other sites or paths.", "RPBE": "Converged in the same way at its own lattice constant (+1.2%), with a cutoff of 420 eV. Its points began at r²SCAN+rVV10's, and it had no search of its own for other sites or paths.", "search": "The learned potential PET-OMat-S v1.0.0, corrected to this case's 40 r²SCAN+rVV10 points, proposed the structures. From 19 unlike places it found 7 sites and traced 7 paths between sites, and 3 exchanges with one surface atom, of which DFT followed the lowest if it came within about 0.6 eV of the hops. Every energy here is DFT's, but which sites a saddle joins, and the stability of each point in other directions, rest on that corrected potential. An exchange that DFT didn't follow can still end far below the adatom's lowest site.", "left_out": "The energies have no zero-point or thermal part, and no spin–orbit coupling. The cell is neutral, and the surface has no defects but those named."}, "known_errors": ["Against 5 measured barriers along steps, r²SCAN+rVV10's median error is 35% (0.27 eV), and against 10 measured Ehrlich–Schwoebel barriers it is 0.15 eV (120% of their mean size), with 0.68 eV the worst. PBEsol's are 39% and 136%, and RPBE's 30% and 98%. Always guessing the median measured value would err by 18% and 0.05 eV (44%), so both miss our marks. It was noticed afterwards that one measured descent probably counts from a trap at the step's brink. Counted so, r²SCAN+rVV10's median error falls to 0.10 eV (85%), which still misses. Real steps have kinks, at which descent can be easier. On flat faces, mostly of metals, r²SCAN+rVV10's barriers have a median error of 26% against 87 measurements, which misses our mark of 20%.", "Against 26 measured adsorption energies of metal atoms, nearly all on metals, r²SCAN+rVV10's median error is 26% (0.53 eV; always guessing the measured median gives 15%), and it binds too strongly in 21. That misses our mark of 10%.", "A harder search from other starts, begun on another potential, was made for 7 random cases of this sort (1 slower one had not ended, and may do worse). It changed none of 27 barriers by over 0.03 eV, and 1 more had a value in only one of the searches. Rearranged structures are only met by chance, and it met one over 0.1 eV below the usual search's lowest in none of those cases.", "In 4 random cases at steps, one more layer with a finer k-mesh and more vacuum changed barriers by a mean of 0.02 eV (4% of their mean size) and at most 0.05 eV, and adsorption energies by a mean of 0.01 eV (1% or less of their mean size) and at most 0.01 eV. It changed one case's Ehrlich–Schwoebel barriers by more, from +0.09 to -0.06 eV by a hop, and from -0.07 to -0.16 by exchange. Wider terraces weren't tried. "], "meanings": "An adsorption energy is from the clean slab and the free atom, and is negative where the atom binds. The terrace's hop runs along the step, between the first and second rows behind the edge's own. A barrier for descending counts from the lowest site at the brink, or from the terrace's if the brink has none. An Ehrlich–Schwoebel barrier is the descent's saddle less that of the terrace's hop. In an exchange the adatom takes the place of an atom of the edge, and pushes it out to the step's foot. Exchange on the terrace and along the foot isn't covered, though on some (100) faces it is the terrace's easier move.", "energies_eV": {"barrier for hopping on the terrace": {"r²SCAN+rVV10": 0.206, "PBEsol": 0.259, "RPBE": 0.208}, "barrier for hopping along the step's foot": {"r²SCAN+rVV10": 0.264, "PBEsol": 0.373, "RPBE": 0.291}, "barrier for descending by a hop": {"r²SCAN+rVV10": 0.562, "PBEsol": 0.564, "RPBE": 0.488}, "Ehrlich–Schwoebel barrier, by a hop": {"r²SCAN+rVV10": 0.483, "PBEsol": 0.403, "RPBE": 0.368}, "energy at the step's foot, from the terrace": {"r²SCAN+rVV10": -0.461, "PBEsol": -0.589, "RPBE": -0.416}, "adsorption energy at the step's foot": {"r²SCAN+rVV10": -4.239, "PBEsol": -4.681, "RPBE": -3.607}}, "agreement_between_methods": ["The barrier for hopping along the step's foot spans 0.109 eV among these 3 methods, or 35% of their mean size.", "The adsorption energy at the step's foot spans 1.074 eV among these 3 methods, or 26% of their mean size.", "They agree on the sign of each energy that more than one of them gives."], "rates_per_second": {"about": "At 25, 100, 250 and 400 °C, for crossing one copy of that saddle from the site that its barrier counts from, by transition-state theory with no tunnelling or recrossing. Every method takes r²SCAN+rVV10's prefactors, which treat the adatom alone, on a held slab, as a quantum harmonic oscillator. The prefactors haven't been checked against measurements, and an error of 0.1 eV in a barrier changes a rate 49-fold at 25 °C and 5.6-fold at 400 °C.", "hopping on the terrace": {"prefactor": "2.4e12, 2.4e12, 2.4e12, 2.4e12 (from vibrations of 2.9, 3.0 and 6.1 THz at the site, and 3.5 and 6.3 THz across the saddle)", "r²SCAN+rVV10": "8.0e8, 4.0e9, 2.5e10, 7.0e10", "PBEsol": "1.0e8, 7.7e8, 7.8e9, 2.8e10", "RPBE": "7.4e8, 3.8e9, 2.4e10, 6.7e10", "fastest_over_slowest": "7.9, 5.2, 3.2, 2.5"}, "hopping along the step's foot": {"prefactor": "1.3e12, 1.3e12, 1.3e12, 1.4e12 (from vibrations of 1.8, 3.9 and 5.6 THz at the site, and 5.1 and 5.6 THz across the saddle)", "r²SCAN+rVV10": "4.6e7, 3.7e8, 3.9e9, 1.4e10", "PBEsol": "6.6e5, 1.2e7, 3.4e8, 2.2e9", "RPBE": "1.6e7, 1.6e8, 2.1e9, 9.0e9", "fastest_over_slowest": "70, 30, 11, 6.5"}, "descending by a hop": {"prefactor": "2.7e12, 2.7e12, 2.6e12, 2.6e12 (from vibrations of 2.8, 2.9 and 6.2 THz at the site, and 3.4 and 5.5 THz across the saddle)", "r²SCAN+rVV10": "8.5e2, 6.8e4, 1.0e7, 1.6e8", "PBEsol": "7.8e2, 6.4e4, 9.8e6, 1.6e8", "RPBE": "1.5e4, 6.8e5, 5.3e7, 5.9e8", "fastest_over_slowest": "19, 11, 5.4, 3.7"}}, "sites_and_saddles_in_r²SCAN+rVV10": {"terrace site": {"nearest_neighbours_A": "2 Os at 2.56, 1 Os at 2.59", "distance_beyond_the_edge's_row_A": -3.83, "height_over_the_edge's_row_A": 2.03, "most_displaced_atom_of_the_slab": "Os, by 0.06 Å", "adatom's_Bader_charge_e": 0.68, "adatom's_Hirshfeld_moment_muB": 4.34, "cell's_moment_muB": 4.05, "change_in_the_work_function_eV": -0.47, "atoms_around_the_adatom_A": "Mn 0.00 0.00 0.00; Os 1.40 -0.34 -2.11; Os -1.40 -0.34 -2.11; Os 0.00 2.05 -1.58; Os 0.00 -2.61 -2.64; Os 2.74 2.01 -1.61; Os -2.74 2.01 -1.61; Os 0.00 0.93 -3.97"}, "saddle on the terrace": {"energy_over_the_terrace_site_eV": 0.206, "nearest_neighbours_A": "1 Os at 2.50, 1 Os at 2.53, 1 Os at 2.99", "distance_beyond_the_edge's_row_A": -3.33, "height_over_the_edge's_row_A": 2.09, "most_displaced_atom_of_the_slab": "Os, by 0.05 Å", "adatom's_Bader_charge_e": 0.69, "adatom's_Hirshfeld_moment_muB": 4.48, "cell's_moment_muB": 4.28, "change_in_the_work_function_eV": -0.52, "adatom's_rough_share_of_the_motion_along_the_path": 0.99, "atoms_around_the_adatom_A": "Mn 0.00 0.00 0.00; Os 0.53 -0.83 -2.30; Os -0.89 1.58 -1.76; Os 1.86 1.54 -1.76; Os -2.24 -0.80 -2.29; Os 0.50 3.73 -1.30; Os 3.24 -0.79 -2.30"}, "site at the brink": {"energy_over_the_terrace_site_eV": 0.127, "nearest_neighbours_A": "1 Os at 2.55, 2 Os at 2.58", "distance_beyond_the_edge's_row_A": -1.47, "height_over_the_edge's_row_A": 2.05, "most_displaced_atom_of_the_slab": "Os, by 0.05 Å", "adatom's_Bader_charge_e": 0.65, "adatom's_Hirshfeld_moment_muB": 4.34, "cell's_moment_muB": 3.38, "change_in_the_work_function_eV": -0.5, "atoms_around_the_adatom_A": "Mn 0.00 0.00 0.00; Os 0.00 1.93 -1.67; Os 1.40 -0.32 -2.14; Os -1.41 -0.32 -2.14; Os 2.74 1.90 -1.66; Os -2.74 1.89 -1.66; Os 0.00 -2.62 -2.67; Os 0.00 0.93 -3.99"}, "saddle of the descent by a hop": {"energy_over_the_terrace_site_eV": 0.689, "nearest_neighbours_A": "2 Os at 2.49", "distance_beyond_the_edge's_row_A": 1.28, "height_over_the_edge's_row_A": 1.65, "most_displaced_atom_of_the_slab": "Os, by 0.08 Å", "adatom's_Bader_charge_e": 0.56, "adatom's_Hirshfeld_moment_muB": 4.49, "cell's_moment_muB": 3.25, "change_in_the_work_function_eV": -0.41, "adatom's_rough_share_of_the_motion_along_the_path": 1.0, "atoms_around_the_adatom_A": "Mn 0.00 0.00 0.00; Os -1.43 -0.86 -1.86; Os 1.43 -0.86 -1.86; Os 0.00 0.53 -3.62; Os 0.00 -3.05 -2.37; Os 1.37 2.80 -3.23; Os -1.37 2.80 -3.23"}, "site at the step's foot": {"energy_over_the_terrace_site_eV": -0.461, "nearest_neighbours_A": "1 Os at 2.56, 1 Os at 2.66, 1 Os at 2.70, 1 Os at 2.77, 1 Os at 2.81", "distance_beyond_the_edge's_row_A": 2.44, "height_over_the_edge's_row_A": 0.02, "most_displaced_atom_of_the_slab": "Os, by 0.07 Å", "adatom's_Bader_charge_e": 0.72, "adatom's_Hirshfeld_moment_muB": 4.19, "cell's_moment_muB": 4.21, "change_in_the_work_function_eV": -0.16, "atoms_around_the_adatom_A": "Mn 0.00 0.00 0.00; Os 0.05 -0.99 -2.36; Os -1.34 1.33 -1.87; Os 1.43 1.33 -1.87; Os -1.33 -2.37 -0.54; Os 1.43 -2.36 -0.54; Os -2.68 -0.96 -2.29; Os 2.78 -0.96 -2.29; Os 0.05 3.65 -1.39"}, "saddle along the step's foot": {"energy_over_the_terrace_site_eV": -0.198, "nearest_neighbours_A": "1 Os at 2.48, 1 Os at 2.50, 2 Os at 2.96", "distance_beyond_the_edge's_row_A": 2.45, "height_over_the_edge's_row_A": 0.18, "most_displaced_atom_of_the_slab": "Os, by 0.07 Å", "adatom's_Bader_charge_e": 0.73, "adatom's_Hirshfeld_moment_muB": 4.35, "cell's_moment_muB": 4.08, "change_in_the_work_function_eV": -0.2, "adatom's_rough_share_of_the_motion_along_the_path": 0.99, "atoms_around_the_adatom_A": "Mn 0.00 0.00 0.00; Os 0.00 1.37 -2.07; Os 0.00 -2.41 -0.69; Os -1.37 -0.94 -2.45; Os 1.37 -0.94 -2.45; Os -2.73 -2.36 -0.70; Os 2.73 -2.36 -0.70; Os -2.74 1.34 -2.06; Os 2.74 1.34 -2.06"}}, "clean_surface": {"work_function_eV": {"r²SCAN+rVV10": 5.12, "PBEsol": 5.12, "RPBE": 4.86}}, "free_atom": {"moment_muB": {"r²SCAN+rVV10": 5.0, "PBEsol": 5.0, "RPBE": 5.0}}, "run_times": ["r²SCAN+rVV10 relaxation of a bulk metal in the DFT code (2 atoms): 18 s on 8 vCPUs (AMD EPYC).", "r²SCAN+rVV10 relaxation of a clean slab (108 atoms): 79 s on one H100.", "search for sites and paths on the learned potential PET-OMat-S v1.0.0 (109 atoms): 255 s on 8 vCPUs (AMD EPYC).", "r²SCAN+rVV10 single points that steer the search in the DFT code, 7 runs (109 atoms): 33 to 56 s each on one H100.", "search for sites and paths on the learned potential PET-OMat-S v1.0.0, corrected to the DFT points so far, 3 runs (109 atoms): 171 to 353 s each on 8 vCPUs (AMD EPYC, Intel Xeon).", "r²SCAN+rVV10 points that settle a minimum, and its search for lower states, in the DFT code, 3 runs (109 atoms): 82 to 124 s each on one H100.", "r²SCAN+rVV10 points that settle a saddle, and its search for lower states, in the DFT code, 3 runs (109 atoms): 115 to 563 s each on one H100.", "r²SCAN+rVV10 single point of a clean slab, with the search for lower states, in the DFT code (108 atoms): 69 s on one H100.", "r²SCAN+rVV10 states of a free atom in the DFT code (1 atoms): 38 s on 8 vCPUs (AMD EPYC).", "r²SCAN+rVV10 single points for the adatom's vibrations in the DFT code, 6 runs (109 atoms): 70 to 86 s each on one H100.", "PBEsol relaxation of a bulk metal in the DFT code (2 atoms): 9 s on 8 vCPUs (AMD EPYC).", "PBEsol relaxation of a clean slab, 2 runs (108 atoms): 11 to 28 s each on one H100.", "PBEsol single point of a clean slab, with the search for lower states, in the DFT code (108 atoms): 27 s on one H100.", "PBEsol states of a free atom in the DFT code (1 atoms): 10 s on 8 vCPUs (AMD EPYC).", "PBEsol points that settle a minimum, and its search for lower states, in the DFT code, 3 runs (109 atoms): 41 to 76 s each on one H100.", "PBEsol points that settle a saddle, and its search for lower states, in the DFT code, 3 runs (109 atoms): 48 to 65 s each on one H100.", "RPBE relaxation of a bulk metal in the DFT code (2 atoms): 9 s on 8 vCPUs (AMD EPYC).", "RPBE relaxation of a clean slab, 2 runs (108 atoms): 10 to 28 s each on one H100.", "RPBE single point of a clean slab, with the search for lower states, in the DFT code (108 atoms): 32 s on one H100.", "RPBE states of a free atom in the DFT code (1 atoms): 13 s on 8 vCPUs (AMD EPYC).", "RPBE points that settle a minimum, and its search for lower states, in the DFT code, 3 runs (109 atoms): 44 to 56 s each on one H100.", "RPBE points that settle a saddle, and its search for lower states, in the DFT code, 3 runs (109 atoms): 52 to 70 s each on one H100."]}